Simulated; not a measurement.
{"formula": "C12H18Dy2N2NiO20", "space_group": "P-1", "property": "surface energy and band edges", "of": {"face": "(1 0 1)", "termination": "half a plane of H2O2, with H (out of CH) at 0.15 Å, H (out of CH) at 0.42 Å, C (out of CH) at 0.70 Å, C (out of CH) at 0.98 Å, half a plane of H2O2 at 1.15 Å and 3 H at 1.76 Å beneath it as cut"}, "method": {"name": "r²SCAN+U+rVV10 (U = 2.4 eV on Ni) on a slab", "program": "our DFT code"}, "notes": ["The cut isn't flat, but goes round some atoms.", "With a U, the d or f electrons at a face may have several states, and no other was sought.", "The slab is bare and stoichiometric. A learned potential (PET-OMat) chose its cut and starting positions, from which r²SCAN+U+rVV10 relaxed it.", "The remaining notes are on the crystal's structure and ground state.", "Dy is calculated as trivalent, with its 4f electrons held in the core, so their moment and levels are left out. Its PAW file is pslibrary's, regenerated with an added f projector that was set by agreement with VASP.", "In our tests on oxides of divalent Mn or Ni, the gap in r²SCAN with a U was mostly too narrow, by up to 1.8 eV.", "r²SCAN+U+rVV10 can choose the wrong magnetic order, or give one to a crystal that really has none."], "caution": "Some of these results are doubtful; see the notes after them.", "values": {"surface_energy_J_per_m2": null, "ionisation_energy_eV": null, "electron_affinity_eV": null}, "structure": {"cell": {"a": 7.282, "b": 8.289, "c": 9.703, "alpha": 80.05, "beta": 84.28, "gamma": 84.54}, "sites": [["N", "2i", 0.098, 0.056, 0.1779], ["H", "2i", 0.0102, 0.9843, 0.3949], ["H", "2i", 0.1184, 0.1764, 0.1725], ["H", "2i", 0.1508, 0.8851, 0.7057], ["H", "2i", 0.1597, 0.3556, 0.3186], ["H", "2i", 0.2505, 0.2496, 0.4478], ["H", "2i", 0.2728, 0.8717, 0.2942], ["H", "2i", 0.3829, 0.0446, 0.2074], ["H", "2i", 0.3837, 0.7183, 0.8788], ["H", "2i", 0.4567, 0.3213, 0.2404], ["Dy", "2i", 0.3131, 0.4017, 0.7894], ["Ni", "1a", 0, 0, 0], ["C", "2i", 0.0453, 0.9881, 0.708], ["C", "2i", 0.0584, 0.4614, 0.0612], ["C", "2i", 0.139, 0.1348, 0.7316], ["C", "2i", 0.2784, 0.9623, 0.1977], ["C", "2i", 0.348, 0.8676, 0.0807], ["C", "2i", 0.4083, 0.5474, 0.4757], ["O", "2i", 0.0204, 0.5446, 0.8164], ["O", "2i", 0.106, 0.1828, 0.8504], ["O", "2i", 0.2202, 0.4078, 0.0299], ["O", "2i", 0.2474, 0.8622, -0.0169], ["O", "2i", 0.2486, 0.2073, 0.6388], ["O", "2i", 0.2575, 0.271, 0.3455], ["O", "2i", 0.2745, 0.5533, 0.5665], ["O", "2i", 0.4102, 0.6109, 0.3484], ["O", "2i", 0.4247, 0.6458, 0.8104], ["O", "2i", 0.5077, 0.7963, 0.086]], "relaxed_in": "r²SCAN+U+rVV10 (U = 2.4 eV on Ni)", "starting_structure": "a measured one from the Crystallography Open Database", "slab": {"atoms": 110, "thickness_A": 12.0, "surface_cell": {"a": 8.29, "b": 11.54, "gamma": 85.1}}}, "ground_state": {"method": "r²SCAN+U+rVV10", "program": "our DFT code", "energy_above_hull_meV_per_atom": 108, "magnetic_order_without_4f_moments": "ferromagnetic", "kind_of_order_is_decided_in_this_method": false}, "notes_on_the_results": {"notes": ["More than 3.5 Å below the face, neighbouring atoms move 0.7 Å against each other as the slab relaxes, so it may no longer be a piece of this crystal. So its figures are unreliable, and none is given as a value.", "The cut breaks 2.1 Dy–O (2.25 Å) bonds per nm², besides 2.1 H···O (1.97 Å) hydrogen bonds, for the two new faces together.", "The remaining notes are on the crystal's structure and ground state.", "The magnetic order is undecided, since the lowest states are too close to rank with confidence. The spins lie 7.3 Å or more apart and hardly couple, so they would be paramagnetic at all but the lowest temperatures."], "on_the_method": {"known_error": "None applies, since it gives no value."}}, "run_times": {"this_property": ["The learned potential PET-OMat, first guess at the structure, which DFT may not use (55 atoms): 27 s on 4 vCPUs (AMD EPYC).", "The learned potential PET-OMat, screening and relaxations of candidate slabs, 6 runs: from 9 s (at most 96 atoms) to 26 min (at most 200 atoms, 13 faces) on 16 vCPUs (AMD EPYC), summing to 44 min.", "Our DFT code, r²SCAN+U+rVV10 relaxation in a fixed cell (110 atoms, 4 k-points, spin-polarised, cell with vacuum, 17 steps): 4.2 min on 16 vCPUs (AMD EPYC).", "Our DFT code, r²SCAN+U+rVV10 single point, 9 runs (spin-polarised): from 12 s (55 atoms, 24 k-points) to 44 min (165 atoms, 30 k-points, cell with vacuum) on 16 vCPUs, summing to 1.7 h.", "Our DFT code, r²SCAN+U+rVV10 single point (165 atoms, 4 k-points, spin-polarised, cell with vacuum): 9.1 min on 32 vCPUs (Intel Xeon).", "Our DFT code, r²SCAN+U+rVV10 single point with band energies, 2 runs (55 atoms, bands at 1 k-point, spin-polarised): 13 s (12 k-points) and 22 s (18 k-points) on 16 vCPUs.", "Our DFT code, HSE06 single point with band energies (55 atoms, 12 k-points, bands at 3 k-points, spin-polarised): 12 min on 16 vCPUs (AMD EPYC).", "Together these used 48 vCPU-hours.", "These runs were for 3 cuts of its faces together."]}}